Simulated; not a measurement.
{"reaction": "Si(NEtMe)4 → Si(NEtMe)3 + NEtMe", "what": "Loss of NEtMe from tetrakis(ethylmethylamino)silane as a radical, in the gas", "ligands": {"NEtMe": "ethylmethylamido"}, "about": "Each species is calculated as one uncharged molecule in vacuum, in its lowest form found, whatever its form in a real solid, liquid or vapour. Molecules are chosen to fill series, and some have never been made.", "series": ["Loss of NEtMe from M(NEtMe)4 as a radical, in the gas", "Loss of X from SiX4 as a radical, in the gas", "Loss of NEtMe from Si(NEtMe)Z3 as a radical, in the gas"], "method": {"program": "The DFT code, in Gaussian basis sets, with all electrons and scalar relativity (X2C).", "structures": "Shapes, conformers and spins were searched with the learned potential OrbMol-v2. The lowest few of each spin were then relaxed in PBE0-D3(BJ), which also gave the harmonic vibrations. That used x2c-TZVPPall on C and H, and the energies' basis on other atoms.", "energies": "Single points on those structures, each with a search for lower electronic states, in x2c-TZVPPall (quadruple zeta from K on) with added diffuse functions, and with no counterpoise correction. Open shells are unrestricted, and so is a singlet where that lowers it. Each species has the spin that is lowest in ωB97M-V, which is the main method. ωB97M(2) is a double hybrid.", "thermal_terms": "An ideal gas at 1 bar, of rigid rotors with PBE0-D3(BJ)'s unscaled harmonic vibrations. The entropy of modes under about 100 cm⁻¹ is damped by Grimme's formula. Only one conformer counts, so entropies and free energies of floppy molecules are rough. All the methods share these terms, and the spin–orbit shift.", "charges_and_bond_orders": "Intrinsic charges and spin populations come from the DFT code's own form of intrinsic atomic orbitals, and bond orders are Wiberg–Mayer indices in similar orbitals.", "spin_orbit_coupling": "Only degenerate radicals' first-order lowering is counted, from their PBE0 orbitals, or for a free atom from the DFT code's built-in PBE atom."}, "check_against_measurements": "This reaction counts as unchecked, as the check had too few cases like it. On 36 measured main-group bond enthalpies (nearly all to H, halogens or alkyls, and none of them to Ga or In), ωB97M-V is off by a mean of 10 kJ/mol (3.1%), and passes the marks that were set beforehand.", "check_of_the_search": "Of 139 random reactions that were searched again, with 2.5 times the effort and other random starts, 0 of 263 species and 2 of 32 saddles came out over 4 kJ/mol lower. The largest fall in a barrier was 41 kJ/mol (13%). The reaction enthalpies moved by a mean of 0.1 kJ/mol (0.04%). That leaves out 1 whose repeat hadn't ended.", "products_less_reactants": {"enthalpy_at_298_K_kJ_per_mol": {"ωB97M-V": 423.8, "PBE0-D3(BJ)": 390.4, "r²SCAN-D4": 372.5, "ωB97M(2)": 420.4}, "agreement": "The 4 values agree on its sign. They span 51 kJ/mol, or 12% of ωB97M-V's.", "no_value": {"CCSD(T)": "A run failed, or lacked memory."}, "its_parts_kJ_per_mol": {"ωB97M-V electronic energy": 438.9, "spin–orbit shift": 0.0, "PBE0-D3(BJ) zero-point energy": -18.8, "heating to 298 K": 3.7}, "PBE0-D3(BJ)_entropy_at_298_K_J_per_mol_K": 218, "ωB97M-V_Gibbs_energy_at_1_bar_kJ_per_mol": {"298 K": 359, "500 K": 315, "700 K": 271}, "D3(BJ)_dispersion's_part_of_PBE0's_value_kJ_per_mol": 32.9}, "the_broken_bond_in_PBE0-D3(BJ)": {"ligand": "NEtMe", "distances_Å": {"Si–N": 1.723}, "bond_order": 0.81, "relaxed_force_constant_N_per_m": 408, "ligand's_intrinsic_charge_e": -0.37, "ligand's_Bader_charge_e": -0.79, "electronic_energy_to_part_the_unrelaxed_fragments_kJ_per_mol": 422, "their_relaxation_afterwards_kJ_per_mol": {"the rest": -8, "the ligand": -9}}, "ceilings_on_the_rate": {"method": "A rough ceiling, as no path was searched: the equilibrium constant, times the rate at which the two products would rejoin if every collision of hard spheres 5 Å across did so, and at most kT/h. A barrier to rejoining, a change of spin or the need to line up makes the real rate lower, perhaps by powers of ten. It's the forward rate alone, in the high-pressure limit, so a small molecule at a reactor's pressure can be far slower, and a surface far faster. The rates aren't checked against measurements, and an error of 10 kJ/mol changes one 8-fold at 300 °C. The methods share their entropies, whose error can be tenfold too, and isn't in the spread.", "200 °C": {"log10_of_the_rate_per_s": {"ωB97M-V": -25.6, "PBE0-D3(BJ)": -21.9, "r²SCAN-D4": -20.0, "ωB97M(2)": -25.2}, "spread_across_methods_in_powers_of_ten": 5.7, "in_ωB97M-V": {"set_by": "the products' parting", "ΔH_kJ_per_mol": 423, "log10_of_the_prefactor_of_exp(−ΔH/RT)_per_s": 21.1}}, "300 °C": {"log10_of_the_rate_per_s": {"ωB97M-V": -17.5, "PBE0-D3(BJ)": -14.5, "r²SCAN-D4": -12.8, "ωB97M(2)": -17.2}, "spread_across_methods_in_powers_of_ten": 4.7, "in_ωB97M-V": {"set_by": "the products' parting", "ΔH_kJ_per_mol": 422, "log10_of_the_prefactor_of_exp(−ΔH/RT)_per_s": 21.0}}, "400 °C": {"log10_of_the_rate_per_s": {"ωB97M-V": -11.8, "PBE0-D3(BJ)": -9.2, "r²SCAN-D4": -7.8, "ωB97M(2)": -11.6}, "spread_across_methods_in_powers_of_ten": 4.0, "in_ωB97M-V": {"set_by": "the products' parting", "ΔH_kJ_per_mol": 421, "log10_of_the_prefactor_of_exp(−ΔH/RT)_per_s": 20.9}}}, "species": [{"species": "Si(NEtMe)4", "name": "tetrakis(ethylmethylamino)silane", "formula": "C12H32N4Si", "spin": "singlet", "starts_relaxed": {"by the learned potential": 64, "by DFT, until clearly higher": 2}, "in_PBE0-D3(BJ)": {"bonds_to_the_centre": [{"ligand": "NEtMe", "count": 4, "distances_Å": {"Si–N": 1.722}, "bond_order": 0.81, "relaxed_force_constant_N_per_m": 411, "ligand's_intrinsic_charge_e": -0.37}], "angles_degrees": {"N–Si–N": [105, 111, 112, 113]}, "centre's_charge_e": {"intrinsic": 1.47, "Bader": 3.15}, "dipole_moment_D": 0.13, "highest_filled_level_eV": -5.83, "orbital_gap_eV": 5.61, "zero_point_energy_kJ_per_mol": 1172.4, "entropy_at_298_K_J_per_mol_K": 665, "strongest_harmonic_infrared_bands_[cm⁻¹,km/mol]": [[1042, 451], [1234, 172], [2976, 196], [2994, 247], [3121, 273]], "atoms_Å": "Si 0.000 0.000 0.000; C 3.568 0.760 -0.291; C 2.563 0.658 0.847; N 1.226 1.096 0.512; C 1.072 2.528 0.452; H 3.644 1.781 -0.671; H 3.271 0.114 -1.120; H 4.563 0.454 0.040; H 2.513 -0.376 1.191; H 2.921 1.249 1.702; H 1.352 2.992 1.407; H 0.033 2.784 0.246; H 1.689 2.995 -0.328; C 0.644 -1.891 3.062; C -0.278 -2.043 1.860; N 0.283 -1.585 0.608; C 1.258 -2.476 0.031; H 0.168 -2.276 3.966; H 0.889 -0.840 3.227; H 1.579 -2.437 2.923; H -1.203 -1.494 2.045; H -0.564 -3.098 1.752; H 2.144 -2.617 0.664; H 1.600 -2.085 -0.928; H 0.825 -3.470 -0.146; C 1.264 0.567 -3.686; C 0.257 0.911 -2.601; N -0.050 -0.187 -1.712; C -0.742 -1.285 -2.341; H 0.896 -0.217 -4.349; H 2.202 0.225 -3.245; H 1.475 1.444 -4.301; H 0.650 1.737 -2.007; H -0.666 1.283 -3.076; H -1.644 -0.949 -2.874; H -0.112 -1.811 -3.068; H -1.049 -2.012 -1.589; C -3.600 -0.603 0.291; C -2.716 0.560 -0.136; N -1.471 0.669 0.592; C -1.604 1.199 1.926; H -4.530 -0.615 -0.281; H -3.863 -0.541 1.349; H -3.087 -1.554 0.127; H -3.273 1.501 -0.021; H -2.487 0.467 -1.199; H -2.073 2.192 1.909; H -2.211 0.564 2.585; H -0.621 1.301 2.386"}}, {"species": "Si(NEtMe)3", "name": "tris(ethylmethylamido)silicon", "formula": "C9H24N3Si", "spin": "doublet", "⟨S²⟩_in_ωB97M-V": 0.752, "starts_relaxed": {"by the learned potential": 52, "by DFT, until clearly higher": 2}, "in_PBE0-D3(BJ)": {"bonds_to_the_centre": [{"ligand": "NEtMe", "count": 3, "distances_Å": {"Si–N": 1.725}, "bond_order": 0.89, "relaxed_force_constant_N_per_m": 400, "ligand's_intrinsic_charge_e": -0.34}], "angles_degrees": {"N–Si–N": [110]}, "centre's_charge_e": {"intrinsic": 1.02, "Bader": 2.33}, "centre's_intrinsic_spin_population": 0.69, "dipole_moment_D": 1.08, "highest_filled_level_eV": -4.45, "orbital_gap_eV": 3.34, "zero_point_energy_kJ_per_mol": 875.9, "entropy_at_298_K_J_per_mol_K": 569, "strongest_harmonic_infrared_bands_[cm⁻¹,km/mol]": [[1034, 310], [1234, 188], [1268, 148], [2991, 509], [3120, 163]], "atoms_Å": "Si 0.000 0.000 0.000; C -2.487 2.366 -1.632; C -0.989 2.231 -1.403; N -0.518 0.864 -1.400; C -0.434 0.244 -2.699; H -2.792 1.927 -2.584; H -3.044 1.864 -0.837; H -2.782 3.417 -1.643; H -0.734 2.684 -0.443; H -0.449 2.798 -2.174; H 0.030 -0.742 -2.612; H -1.418 0.103 -3.165; H 0.178 0.840 -3.389; C -1.587 2.339 2.544; C -0.674 1.121 2.493; N 0.185 1.083 1.330; C 1.302 1.994 1.365; H -2.257 2.353 1.682; H -1.018 3.271 2.543; H -2.197 2.324 3.450; H -0.056 1.091 3.401; H -1.286 0.218 2.497; H 0.992 3.045 1.334; H 1.951 1.820 0.503; H 1.906 1.852 2.271; C -3.591 -0.992 0.764; C -2.461 -1.354 -0.189; N -1.143 -1.231 0.393; C -0.781 -2.279 1.316; H -3.505 0.049 1.083; H -3.583 -1.619 1.658; H -4.560 -1.121 0.278; H -2.603 -2.383 -0.549; H -2.512 -0.705 -1.064; H 0.262 -2.164 1.619; H -0.887 -3.270 0.856; H -1.391 -2.268 2.228"}}, {"species": "NEtMe", "name": "ethylmethylaminyl radical", "formula": "C3H8N", "smiles": "CC[N]C", "spin": "doublet", "⟨S²⟩_in_ωB97M-V": 0.754}], "run_times": ["search over shapes, conformers and spins, with the learned potential OrbMol-v2, 3 runs (12 to 49 atoms): 22 to 679 s each on 4 vCPUs (AMD EPYC, Intel Xeon).", "PBE0-D3(BJ) relaxations and vibrations, in the DFT code, 2 runs (37 to 49 atoms): 386 to 747 s each on 16 vCPUs (AMD EPYC).", "single points in four functionals, with PBE0's charges and bond orders, in the DFT code, 2 runs (37 to 49 atoms): 198 to 417 s each on 16 vCPUs (AMD EPYC).", "PBE0-D3(BJ) relaxations and vibrations, in the DFT code (12 atoms): 32 s on 4 vCPUs (AMD EPYC).", "single points in four functionals, with PBE0's charges and bond orders, in the DFT code (12 atoms): 47 s on 4 vCPUs (AMD EPYC).", "CCSD(T), not tried on CPUs once it had given no value on a GPU, 2 runs: 2 s each on 4 vCPUs (AMD EPYC).", "CCSD(T) in a triple-zeta basis, and MP2 in a quadruple-zeta one, in the DFT code (12 atoms): 94 s on 8 vCPUs (AMD EPYC).", "PBE0-D3(BJ) single points of the two unrelaxed fragments, in the DFT code (37 atoms): 20 s on 16 vCPUs (AMD EPYC)."]}